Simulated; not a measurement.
{"conductor": "OsSi (CsCl type)", "space_group": "Pm-3m (221)", "shape": "a free-standing (110) film", "atoms_in_the_bare_cut's_repeat": "Os19Si19", "nominal_thickness_nm_at_r²SCAN's_lattice": 3.95, "series": ["The (110) films of OsSi (CsCl type)"], "about": "The ballistic conductance counts the channels that are open along the current, with the atoms at rest. It's the most that this perfect periodic structure could pass, with ideal contacts, and isn't a resistivity: a real line conducts far less once it's longer than a mean free path, and roughness can scatter its surface's states most.", "method": "Plane-wave PAW DFT in VASP, in r²SCAN, PBEsol, RPBE and PBEsol+SOC, at 450 eV, with the datasets Si and Os, about 15 Å of vacuum and no dipole correction. The structure is r²SCAN's, and in PBEsol and RPBE it's scaled evenly to that method's own bulk volume, without being relaxed again. PBEsol+SOC adds spin–orbit coupling to PBEsol's converged potential, without further self-consistency. The self-consistent run, which gives the work function, has a Gaussian smearing of 0.06 eV, and k-points that span 60 Å or more. In its fixed potential we took the bands and their slopes at 500 k-points in r²SCAN, on a mesh that is 2 times as fine near the Fermi level. Our own script then continued each level linearly across its cell of that mesh, found the chemical potential at 300 K, and averaged the number of open channels over the electrons' energies. The bulk's values are calculated likewise, along the same direction. The nominal thickness is that of a layer that holds the conductor's atoms at the bulk's mean volume for an atom. The excess energy is at 0 K, over as much of the bulk crystal as its atoms make. 1 fΩ m² is 10⁻¹⁵ Ω m², and one quantum is 77.5 µS.", "structure_found_by": "It's a flat cut through the crystal. It keeps r²SCAN's bulk lattice along its plane, in the shortest repeat. PBEsol relaxed all its atoms, both as cut and from a shaken start with no symmetry. The shaken one ended no lower, to within 11 meV, so r²SCAN then relaxed the other. Longer repeats and other packings weren't searched, so it needn't be the lowest form, and a real film might reconstruct or break up. r²SCAN's relaxation has 0.1 eV of smearing, and k-points that span 40 Å or more. With those it also tried a start with parallel moments and one with mixed signs. No moment of 0.1 μB stayed that lowers the cell by 3 meV, so the final runs start with no spin.", "tests": "Our sums gave free electrons' exact conductance within 1% in one, two and three dimensions, but they can miscount at a node or a small gap, usually upwards, unless the mesh there is very fine. Several metals' bulk conductances are within about 1% of those that a second code, our DFT code, gave by another method, and CoSi's and CuAl2's within 3%. A finer mesh moved most tested bulks' by at most about 1%. In seven films, of Cu, Ru, Mo, NiAl, MoP, CoSi and NbAs, a cutoff of 600 eV, 5 Å more vacuum, denser k-points or a finer mesh for the bands moved r²SCAN's conductance by at most 1.1%, its excess energy by 0.4% and its work function by 0.03 eV (0.7%). ", "lab_check": "The conductance hasn't been checked against measurements. The work functions missed our check, on 24 clean faces of ten elements, in films of 1.5 nm or more, against Derry, Kern and Worth's recommended values (as arXiv:1902.07811 quotes them). On average r²SCAN's were 0.28 eV (5.9%) off, PBEsol's 0.20 eV (4.2%) and RPBE's 0.41 eV (8.7%), mostly too low, where our mark was 5%. Their changes between faces were 38 to 43% off, against a mark of 35%, though about 89% had the right sign.", "results": {"r²SCAN": {"ballistic_conductance_along": {"[001]": {"in_quanta_of_2e2_over_h_per_nm_of_width": 23.0, "per_area_of_the_cross_section_per_fOhm_m2": 0.452, "the_bulk's_per_fOhm_m2": 0.434, "over_the_bulk's": 1.04, "quanta_with_the_chemical_potential_shifted_by_eV": {"-0.2": 25.1, "-0.1": 23.9, "+0.1": 23.1, "+0.2": 24.0}, "conductivity_over_the_bulk's_if_all_states_had_one_lifetime": 0.786}, "[1-10]": {"in_quanta_of_2e2_over_h_per_nm_of_width": 17.9, "per_area_of_the_cross_section_per_fOhm_m2": 0.352, "the_bulk's_per_fOhm_m2": 0.457, "over_the_bulk's": 0.77, "quanta_with_the_chemical_potential_shifted_by_eV": {"-0.2": 20.7, "-0.1": 19.4, "+0.1": 17.2, "+0.2": 18.3}, "conductivity_over_the_bulk's_if_all_states_had_one_lifetime": 0.528}}, "density_of_states_at_the_chemical_potential_per_eV_and_atom_of_the_conductor": 0.201, "the_bulk's_density_of_states": 0.127, "work_function_eV": 5.11, "excess_energy_eV_per_atom": 0.074, "excess_energy_per_nominal_surface_J_m2": 1.86}, "PBEsol": {"lengths_scaled_by": 0.9995, "ballistic_conductance_along": {"[001]": {"in_quanta_of_2e2_over_h_per_nm_of_width": 24.8, "per_area_of_the_cross_section_per_fOhm_m2": 0.487, "the_bulk's_per_fOhm_m2": 0.445, "over_the_bulk's": 1.09, "quanta_with_the_chemical_potential_shifted_by_eV": {"-0.2": 27.7, "-0.1": 25.8, "+0.1": 25.1, "+0.2": 25.9}, "conductivity_over_the_bulk's_if_all_states_had_one_lifetime": 0.822}, "[1-10]": {"in_quanta_of_2e2_over_h_per_nm_of_width": 19.1, "per_area_of_the_cross_section_per_fOhm_m2": 0.375, "the_bulk's_per_fOhm_m2": 0.47, "over_the_bulk's": 0.798, "quanta_with_the_chemical_potential_shifted_by_eV": {"-0.2": 22.6, "-0.1": 21.3, "+0.1": 18.6, "+0.2": 19.3}, "conductivity_over_the_bulk's_if_all_states_had_one_lifetime": 0.527}}, "density_of_states_at_the_chemical_potential_per_eV_and_atom_of_the_conductor": 0.238, "the_bulk's_density_of_states": 0.135, "work_function_eV": 5.14, "excess_energy_eV_per_atom": 0.083, "excess_energy_per_nominal_surface_J_m2": 2.06}, "RPBE": {"lengths_scaled_by": 1.0104, "ballistic_conductance_along": {"[001]": {"in_quanta_of_2e2_over_h_per_nm_of_width": 25.4, "per_area_of_the_cross_section_per_fOhm_m2": 0.493, "the_bulk's_per_fOhm_m2": 0.456, "over_the_bulk's": 1.08, "quanta_with_the_chemical_potential_shifted_by_eV": {"-0.2": 28.2, "-0.1": 26.4, "+0.1": 25.7, "+0.2": 26.1}, "conductivity_over_the_bulk's_if_all_states_had_one_lifetime": 0.821}, "[1-10]": {"in_quanta_of_2e2_over_h_per_nm_of_width": 19.8, "per_area_of_the_cross_section_per_fOhm_m2": 0.384, "the_bulk's_per_fOhm_m2": 0.481, "over_the_bulk's": 0.8, "quanta_with_the_chemical_potential_shifted_by_eV": {"-0.2": 23.2, "-0.1": 21.9, "+0.1": 19.3, "+0.2": 20.1}, "conductivity_over_the_bulk's_if_all_states_had_one_lifetime": 0.547}}, "density_of_states_at_the_chemical_potential_per_eV_and_atom_of_the_conductor": 0.246, "the_bulk's_density_of_states": 0.145, "work_function_eV": 4.93, "excess_energy_eV_per_atom": 0.065, "excess_energy_per_nominal_surface_J_m2": 1.59}, "PBEsol+SOC": {"lengths_scaled_by": 0.9995, "ballistic_conductance_along": {"[001]": {"in_quanta_of_2e2_over_h_per_nm_of_width": 19.8, "per_area_of_the_cross_section_per_fOhm_m2": 0.388, "the_bulk's_per_fOhm_m2": 0.355, "over_the_bulk's": 1.09, "quanta_with_the_chemical_potential_shifted_by_eV": {"-0.2": 23.9, "-0.1": 22.6, "+0.1": 20.4, "+0.2": 22.0}, "conductivity_over_the_bulk's_if_all_states_had_one_lifetime": 0.752}, "[1-10]": {"in_quanta_of_2e2_over_h_per_nm_of_width": 14.2, "per_area_of_the_cross_section_per_fOhm_m2": 0.279, "the_bulk's_per_fOhm_m2": 0.342, "over_the_bulk's": 0.816, "quanta_with_the_chemical_potential_shifted_by_eV": {"-0.2": 19.0, "-0.1": 16.7, "+0.1": 14.4, "+0.2": 15.2}, "conductivity_over_the_bulk's_if_all_states_had_one_lifetime": 0.507}}, "density_of_states_at_the_chemical_potential_per_eV_and_atom_of_the_conductor": 0.219, "the_bulk's_density_of_states": 0.122}}, "agreement_on_the_conductance_per_area": {"[001]": {"range_across_methods_as_percent_of_their_mean": 23, "it_is": "above the bulk's in every method"}, "[1-10]": {"range_across_methods_as_percent_of_their_mean": 30, "it_is": "below the bulk's in every method"}}, "inside_the_film": {"about": "In r²SCAN. The shares of the conductance along [001] weigh each state by its projections on the atoms' spheres, which favour d orbitals.", "layers": 19, "spacings_of_the_top_layers_in_the_bulk_and_here_A": [[2.079, 2.067], [2.079, 2.077], [2.079, 2.078]], "percent_of_the_conductance_by_layer_from_the_top": [["OsSi", 13.1], ["OsSi", 5.7], ["OsSi", 5.0], ["OsSi", 4.0], ["OsSi", 3.9], ["OsSi", 4.1], ["OsSi", 4.1], ["OsSi", 4.1], ["OsSi", 4.1], ["OsSi", 4.1], ["OsSi", 4.1], ["OsSi", 4.1], ["OsSi", 4.1], ["OsSi", 4.1], ["OsSi", 3.9], ["OsSi", 4.0], ["OsSi", 5.0], ["OsSi", 5.7], ["OsSi", 13.1]], "surface_states": {"about": "States with over three quarters of their weight within 5 Å of the outermost atoms. We haven't tested which of them are topological.", "percent_of_the_conductance": 24, "percent_of_the_atoms_that_lie_there": 32}}, "structure_in_r²SCAN": {"repeat_A": [[2.9396, 0.0, 0.0], [0.0, 4.1573, 0.0]], "currents'_directions": {"[001]": [1.0, 0.0, 0.0], "[1-10]": [0.0, 1.0, 0.0]}, "atoms_A": [["Os", 2.94, 2.079, 7.579], ["Si", 1.47, 0.0, 7.429], ["Os", 2.94, 0.0, 9.619], ["Si", 1.47, 2.079, 9.524], ["Os", 2.94, 2.079, 11.663], ["Si", 1.47, 0.0, 11.633], ["Os", 2.94, 0.0, 13.743], ["Si", 1.47, 2.079, 13.71], ["Os", 2.94, 2.079, 15.816], ["Si", 1.47, 0.0, 15.794], ["Os", 2.94, 0.0, 17.89], ["Si", 1.47, 2.079, 17.876], ["Os", 2.94, 2.079, 19.968], ["Si", 1.47, 0.0, 19.959], ["Os", 2.94, 0.0, 22.045], ["Si", 1.47, 2.079, 22.04], ["Os", 2.94, 2.079, 24.121], ["Si", 1.47, 0.0, 24.121], ["Os", 2.94, 0.0, 26.2], ["Si", 1.47, 2.079, 26.2], ["Os", 2.94, 2.079, 28.279], ["Si", 1.47, 0.0, 28.279], ["Os", 2.94, 0.0, 30.355], ["Si", 1.47, 2.079, 30.36], ["Os", 2.94, 2.079, 32.432], ["Si", 1.47, 0.0, 32.441], ["Os", 2.94, 0.0, 34.51], ["Si", 1.47, 2.079, 34.524], ["Os", 2.94, 2.079, 36.584], ["Si", 1.47, 0.0, 36.606], ["Os", 2.94, 0.0, 38.657], ["Si", 1.47, 2.079, 38.69], ["Os", 2.94, 2.079, 40.737], ["Si", 1.47, 0.0, 40.767], ["Os", 2.94, 0.0, 42.781], ["Si", 1.47, 2.079, 42.876], ["Os", 2.94, 2.079, 44.821], ["Si", 1.47, 0.0, 44.971]]}, "run_times": ["r²SCAN relaxation of a bulk crystal, in VASP, 2 runs (2 atoms): 11 to 23 s each on 16 vCPUs (AMD EPYC, Intel Xeon).", "r²SCAN bands of a bulk crystal, in VASP (2 atoms): 184 s on 16 vCPUs (Intel Xeon).", "PBEsol relaxation of a bulk crystal, in VASP, 2 runs (2 atoms): 5 to 8 s each on 16 vCPUs (AMD EPYC).", "PBEsol bands of a bulk crystal, in VASP (2 atoms): 75 s on 16 vCPUs (AMD EPYC).", "RPBE relaxation of a bulk crystal, in VASP, 2 runs (2 atoms): 6 to 12 s each on 16 vCPUs (AMD EPYC).", "RPBE bands of a bulk crystal, in VASP (2 atoms): 102 s on 16 vCPUs (AMD EPYC).", "PBEsol bands with spin–orbit coupling of a bulk crystal, in VASP (2 atoms): 356 s on 16 vCPUs (AMD EPYC).", "PBEsol relaxation of a film, in VASP, 2 runs (38 atoms): 807 to 2,884 s each on 32 vCPUs (AMD EPYC, Intel Xeon).", "r²SCAN relaxation of a film, in VASP (38 atoms): 1,987 s on 32 vCPUs (AMD EPYC).", "r²SCAN single point of a film, in VASP, 2 runs (38 atoms): 6,235 to 6,848 s each on 32 vCPUs (AMD EPYC, Intel Xeon).", "r²SCAN bands of a film, in VASP (38 atoms): 16,855 s on 32 vCPUs (Intel Xeon).", "r²SCAN single point of a bulk crystal, in VASP (2 atoms): 52 s on 16 vCPUs (AMD EPYC).", "PBEsol bands of a film, in VASP (38 atoms): 5,704 s on 32 vCPUs (Intel Xeon).", "PBEsol single point of a bulk crystal, in VASP (2 atoms): 32 s on 16 vCPUs (Intel Xeon).", "RPBE bands of a film, in VASP (38 atoms): 11,430 s on 32 vCPUs (Intel Xeon).", "RPBE single point of a bulk crystal, in VASP (2 atoms): 55 s on 16 vCPUs (Intel Xeon).", "PBEsol bands with spin–orbit coupling of a film, in VASP (38 atoms): 7,472 s on 32 vCPUs (Intel Xeon)."]}